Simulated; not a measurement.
{"formula": "NaHoS2", "space_group": "R-3m", "property": "Bader charges", "method": {"name": "r²SCAN, with Bader's analysis of the density", "program": "our DFT code", "known_error": "In our tests on ten compounds of lanthanides with 4f in the core, our DFT code's charge on the lanthanide was 0.03 to 0.08 e higher than VASP's, and no other element's differed by more."}, "notes": ["A Bader charge is not an oxidation state: in a salt it's usually smaller, and in an alloy it also counts how the atoms share the space.", "Our own script averages the atoms' charges, and gives any maximum of the density on a bond between two like atoms of a non-metal or metalloid to those atoms.", "The remaining notes are on the crystal's structure and ground state.", "Ho is calculated as trivalent, with its 4f electrons held in the core, so their moment and levels are left out. Its PAW file is pslibrary's, regenerated with an added f projector that was set by agreement with VASP.", "The gap in r²SCAN is usually too narrow, but the 4f levels that are left out, above all Pr's and Tb's, can really lie inside a wide gap, and make the real one narrower still."], "caution": "The crystal's structure or ground state is in some doubt; see the notes after the results.", "structure": {"cell": {"a": 3.949, "c": 19.832}, "sites": [["Na", "3a", 0, 0, 0], ["Ho", "3b", 0, 0, 0.5], ["S", "6c", 0, 0, 0.2424]], "relaxed_in": "r²SCAN", "starting_structure": "a measured one from the Crystallography Open Database"}, "values": {"mean_charges_e": {"Na": 0.87, "Ho": 1.97, "S": -1.42}, "mean_basin_volumes_Å3": {"Na": 9.3, "Ho": 15.1, "S": 32.5}}, "ground_state": {"method": "r²SCAN", "program": "our DFT code", "energy_above_hull_meV_per_atom": 0, "magnetic_order_without_4f_moments": "none"}, "notes_on_the_results": {"notes": ["The remaining notes are on the crystal's structure and ground state.", "Learned potentials relaxed some other structures of this formula and put them higher, and DFT didn't calculate them, so one may still be lower."]}, "run_times": {"this_property": ["Our DFT code, r²SCAN single point with Bader charges (4 atoms, 500 k-points): 6 s on 4 vCPUs (AMD EPYC)."]}}